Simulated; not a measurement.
{"formula": "Rb2KThF8", "space_group": "I-4m2", "property": "relaxed structure and formation energy", "method": {"name": "r²SCAN", "program": "our DFT code", "known_error": "On oxides and halides in our tests, it missed measured formation enthalpies by 0.07 eV per atom and volumes by 1% on average. Its competing phases and elements may have used any of our builds. Put on one zero, their energies agreed within 0.13 meV per atom in nine of ten, but about one magnetic run in fifty ended in another state."}, "notes": ["A learned potential took the relaxation's first steps, and DFT finished it. No distortion of lower symmetry was looked for, except any that an order of spins or orbitals brings, so the crystal may be unstable against one.", "The values with spin–orbit coupling rest on a further run, with no atom moved and the spins started along c. All the others leave it out. In our tests on ThN and ThTe, the coupling raised the formation energy by 0.01 eV per atom in our DFT code, but by 0.06 and 0.03 in VASP.", "The hull is built from a list of measured and predicted phases of these elements, in the same method. Most of those were relaxed by a learned potential and then loosely by DFT, which in a few left the potential's cell as it was.", "In our tests the cohesive energies of Th to Cm missed by up to 1 eV per atom.", "A label such as Rb1 counts that element's sites, in the structure's order.", "The formation energy is relative to bcc Rb, bcc K, fcc Th and F₂ molecules.", "Our list of phases has no other structure of this formula, so none was compared.", "Thorium has no stable isotope, so this crystal is radioactive.", "By the formula's charges, its anions' p bands have holes, which r²SCAN tends to spread too far. A real crystal would probably trap those, on single anions or between two, and so have a wider gap.", "r²SCAN can choose the wrong magnetic order, or give one to a crystal that really has none."], "caution": "Some of these results are doubtful; see the notes after them.", "values": {"formation_energy_eV_per_atom": -3.349, "energy_above_hull_meV_per_atom": 74, "cohesive_energy_eV_per_atom": 4.63, "band_gap_eV": 0.07, "gap_is_direct": true, "least_direct_gap_eV": 0.07, "density_g_per_cm3": 4.18, "volume_Å3_per_atom": 19.66, "magnetic_order": "ferromagnetic", "kind_of_order_is_decided_in_this_method": false, "net_moment_μB_per_formula_unit": 1.0, "formation_energy_with_spin_orbit_eV_per_atom": -3.35, "band_gap_with_spin_orbit_eV": 0.06, "dimensions_of_bonding": 3, "is_polar": false, "nearest_neighbours_Å": {"Th–F": 2.33, "K–F": 2.76, "Rb–F": 2.82}, "neighbours": {"Rb1": "8 F at 2.82 Å [distorted RbF₈ cube]", "Rb2": "8 F at 2.86 Å [distorted RbF₈ cube]", "K": "8 F at 2.76 Å [distorted KF₈ cube]", "Th": "8 F at 2.33 Å [ThF₈ cube]", "F": "1 Th at 2.33 Å, 1 K at 2.76 Å and 2 Rb at 2.82 and 2.86 Å"}, "lowest_mixture_of_other_formulas": [{"formula": "K2ThF6", "space_group": "P-62m", "share_of_atoms": 0.375, "formation_energy_eV_per_atom": -3.894, "structure_is_from": "the Materials Project"}, {"formula": "Rb2ThF6", "space_group": "P-62m", "share_of_atoms": 0.375, "formation_energy_eV_per_atom": -3.876, "structure_is_from": "the Materials Project"}, {"formula": "RbF2", "space_group": "I4/mmm", "share_of_atoms": 0.25, "formation_energy_eV_per_atom": -2.038, "structure_is_from": "Alexandria"}], "energy_above_that_mixture_meV_per_atom": 74}, "structure": {"cell": {"a": 6.288, "c": 11.934}, "sites": [["Rb", "2a", 0, 0, 0], ["Rb", "2c", 0, 0.5, 0.25], ["K", "2b", 0, 0, 0.5], ["Th", "2d", 0, 0.5, 0.75], ["F", "16j", 0.2113, 0.2797, 0.6387]], "relaxed_in": "r²SCAN", "before_relaxation": {"source": "a calculated one from the Alexandria database", "space_group": "I-4m2", "cell": {"a": 6.325, "c": 12.313}, "sites": [["Rb", "2a", 0, 0, 0], ["Rb", "2c", 0, 0.5, 0.25], ["K", "2b", 0, 0, 0.5], ["Th", "2d", 0, 0.5, 0.75], ["F", "16j", 0.2096, 0.2817, 0.6394]]}}, "notes_on_the_results": {"notes": ["The magnetic order is undecided, since a rougher run with opposed spins, which are slight within the atomic spheres, ended near or below parallel spins and wasn't followed up.", "The band gap is direct, at the zone-boundary point k = (0, 0, 1). Both edges of the gap belong to the minority spin. Here k is in the reciprocal axes of the conventional cell.", "Spin–orbit coupling changes the gap by at most a third, and on average narrows the direct gaps by under a third of the least one, so the bands are taken not to be inverted by it."]}, "run_times": {"relaxation_and_ground_state": ["The learned potential PET-MAD, first guess at the structure, which DFT may not use (12 atoms): 7 s on 4 vCPUs (AMD EPYC).", "Our DFT code, r²SCAN single point, 9 runs (12 atoms): from 22 s (147 k-points, light settings) to 63 s (147 k-points, spin-polarised, light settings) on 4 vCPUs (Intel Xeon), summing to 6.0 min.", "Our DFT code, r²SCAN single point, 3 runs (spin-polarised): from 20 s (12 atoms, 147 k-points, light settings) to 26 s (12 atoms, 432 k-points) on 16 vCPUs (Intel Xeon), summing to 70 s.", "Our DFT code, r²SCAN relaxation, 2 runs (12 atoms, 200 k-points, 5 steps): 19 s and 39 s (spin-polarised) on 16 vCPUs (Intel Xeon).", "Our DFT code, r²SCAN single point with band energies, 2 runs (12 atoms, 432 k-points, spin-polarised): 18 s (bands at 11 k-points) and 50 s (bands at 100 k-points) on 16 vCPUs (Intel Xeon).", "Our DFT code, r²SCAN single point with band energies (12 atoms, 147 k-points, bands at 14 k-points, spin-polarised): 47 s on 4 vCPUs (Intel Xeon).", "Our DFT code, r²SCAN+SOC single point with band energies, 2 runs (12 atoms, 147 k-points): 35 s (bands at 14 k-points) and 49 s (with a search for the band edges over many further k-points) on 16 vCPUs (Intel Xeon).", "Together these used 1.7 vCPU-hours."]}}